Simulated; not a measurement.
{"formula": "Fe", "space_group": "Im-3m", "property": "the elastic constants, and the bulk, shear and Young's moduli", "method": {"name": "small strains, starting from the crystal as relaxed in vdW-DF2", "program": "VASP 6.6.1", "run_in": "vdW-DF2", "as_run": ["VASP strained the relaxed crystal, in vdW-DF2."], "in_general": "The cell is strained slightly along each independent direction, its atoms are relaxed, and the elastic constants are read from the stresses, in the ground state's own method and magnetic order. The moduli are Hill's means for a dense polycrystal at 0 K. They say how a perfect crystal gives at first, and nothing of when it yields or breaks. Our DFT code, VASP or ABINIT gives the forces and stresses, and our own scripts fit the constants to them. Outside our DFT code they also relax the atoms, and they correct VASP's stress for its cutoff."}, "notes": ["VASP strained the relaxed crystal, in vdW-DF2."], "values": {"bulk_modulus_in_GPa": 161, "shear_modulus_in_GPa": 63, "Young's_modulus_in_GPa": 168}, "structure": {"cell": {"a": 2.893}, "sites": [["Fe", "2a", 0, 0, 0]], "relaxed_in": "vdW-DF2", "starting_structure": "a measured one from the Crystallography Open Database"}, "notes_on_the_results": {"notes": ["Elastic constants in GPa (atoms relaxed under strains of about 2%): C₁₁ = 230, C₁₂ = 127, C₄₄ = 72.3.", "A polycrystal, by Hill's mean: bulk modulus 161 GPa, shear modulus 63.2 GPa, Young's modulus 168 GPa, Poisson's ratio 0.33."]}, "run_times": {"this_calculation": ["The learned potential PET-OMat, finite-difference Hessian to precondition DFT's relaxation, 3 runs (1 atom): 1 s each on 4 vCPUs (AMD EPYC), summing to 3 s.", "VASP, vdW-DF2 relaxation in a fixed cell for the elastic constants, 3 runs (1 atom, 32×32×32 k-mesh, spin-polarised, 1 step): 65 s to 13 min each on 16 vCPUs (AMD EPYC), summing to 18 min.", "Together these used 4.7 vCPU-hours."]}}